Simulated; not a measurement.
{"material": "amorphous Zn₇₄In₂₆ oxide", "family": "amorphous oxide semiconductors", "design": {"base": "Zn", "second": "In", "second_percent": 26, "third": null, "third_percent": 0, "fourth": null, "fourth_percent": 0}, "nominal_atomic_percent": {"In": 12.21, "O": 53.05, "Zn": 34.74}, "method": "One cell of this glass, which learned potentials quenched from the melt and DFT then relaxed. One cell's values scatter about the glass's. Springs kept the hot anions from pairing. So fast a quench leaves more disorder than a real glass has, and the composition may really crystallise or unmix. VASP then calculated the cells in r²SCAN+rVV10 at one k-point, without spin. A cell counts as relaxed if no force is over 0.15 eV/Å. A learned potential proposes how the ions follow a strain or a field, and directions in which it slides are pinned. That can leave one cell's modulus a fifth too high. The moduli are Voigt's averages, an upper bound. Neighbours are counted within 1.32 times the cation's usual distance to its three nearest anions, and their means are over the cations. The mean bond length averages each kind of bond's median. The formation energy is from the elements' crystals and molecules, whose runs had their own cutoff and k-meshes, with no correction. The electrons' responses are plain r²SCAN's. The spectrum is of independent electrons on a finer mesh, with the empty bands raised by HSE06's shift. Tauc's line is fitted where α is 30,000 to 200,000 per cm, and no gap is given where it ends well below the cells' lowest transitions. The index is at 633 nm, from ε∞ in a finite field, with that spectrum's dispersion.", "check_against_measurements": {"summary": "Against measurements on dense films and bulk glasses of oxides and oxynitrides, this method's mean error, and its root-mean-square error in a change, were: density 1% low and 5% (45 cases); Young's modulus 18% low and 21% (29 cases); index 1% high and 3% (34 cases); dielectric constant κ 3% low and 37% (76 cases); Tauc gap 13% low and 23% (31 cases, and 1 with no value). Over amorphous materials of all sorts, they were 1% high and 2% for 50 bond lengths, and 1% high and 13% for 53 coordination numbers. No formation energy or thermal conductivity was compared.", "properties": {"density": {"bar": "met", "least_change_taken_as_resolved": "12%"}, "Young's modulus": {"bar": "missed, with an error in a change of 21% (23% among films), against a bar of 11% and 64% for predicting no change", "least_change_taken_as_resolved": "26%"}, "refractive index": {"bar": "missed, with an error in a change of 4.1% among films, against a bar of 3.5% and 19% for predicting no change", "least_change_taken_as_resolved": "7%"}, "dielectric constant κ": {"bar": "missed, with an error in a change of 37% (45% among films), against a bar of 15% and 90% for predicting no change", "least_change_taken_as_resolved": "57%"}, "mean bond length": {"bar": "missed, with an error in a change of 2.7% among films, against a bar of 2% and 22% for predicting no change", "least_change_taken_as_resolved": "4%"}, "mean coordination number": {"bar": "missed, with an error in a change of 13% (15% among films), against a bar of 10% and 69% for predicting no change", "least_change_taken_as_resolved": "17%"}}}, "atoms_in_the_cell": {"In": 12, "O": 52, "Zn": 34}, "density_g_per_cm3": 6.078, "youngs_modulus_gpa": 101.188, "mean_coordination": 4.391, "mean_bond_length_angstrom": 2.039, "formation_energy_ev_per_atom": -1.599, "bulk_modulus_gpa": 112.858, "shear_modulus_gpa": 37.461, "failures": [], "structure_from_the_learned_potential": {"cubic_cell_side_angstrom": 10.737, "positions_angstrom": {"In": [[7.832, 9.864, 8.141], [7.501, 8.588, 4.867], [2.325, 9.673, 8.162], [7.982, 0.947, 0.621], [2.132, 5.857, 8.123], [4.806, 10.59, 5.325], [10.676, 8.036, 10.345], [1.662, 7.012, 2.137], [8.069, 3.17, 3.471], [3.87, 7.167, 10.518], [10.457, 9.43, 5.557], [5.665, 3.082, 5.775]], "O": [[1.426, 5.745, 3.719], [5.843, 10.078, 8.656], [9.457, 2.567, 5.43], [7.012, 2.107, 7.29], [4.723, 6.067, 4.168], [4.386, 1.47, 6.576], [9.355, 4.945, 3.387], [5.831, 8.165, 0.217], [1.14, 0.091, 4.905], [5.716, 9.266, 3.55], [0.588, 9.827, 9.526], [1.488, 1.029, 7.751], [3.546, 3.334, 4.991], [1.45, 3.824, 7.437], [3.682, 9.286, 6.432], [6.581, 4.397, 2.152], [6.369, 7.365, 6.654], [0.811, 10.617, 1.858], [8.697, 0.662, 9.386], [8.725, 8.124, 8.98], [8.694, 5.912, 0.279], [3.231, 5.149, 9.809], [0.805, 4.908, 0.957], [6.404, 5.56, 9.482], [1.973, 7.92, 0.326], [3.521, 7.691, 8.557], [4.456, 2.524, 9.355], [7.113, 2.728, 10.514], [10.387, 7.79, 1.726], [0.268, 6.388, 8.979], [8.957, 5.287, 7.073], [3.806, 0.605, 3.553], [2.55, 8.419, 3.639], [1.42, 2.084, 0.078], [9.104, 2.026, 2.041], [8.292, 9.708, 1.16], [5.345, 4.658, 7.13], [6.62, 1.707, 4.239], [3.347, 10.349, 9.911], [3.822, 3.237, 1.629], [9.229, 7.579, 5.697], [1.127, 2.617, 3.243], [5.841, 0.59, 1.015], [2.893, 6.267, 6.243], [0.983, 8.428, 6.904], [7.537, 7.29, 3.108], [7.166, 4.445, 4.965], [6.787, 10.164, 6.073], [9.914, 3.334, 8.997], [9.352, 10.615, 6.901], [3.896, 6.553, 1.762], [9.055, 9.893, 4.075]], "Zn": [[7.272, 4.553, 0.314], [7.372, 7.186, 10.073], [8.037, 1.091, 5.842], [10.245, 4.906, 10.196], [1.116, 2.571, 8.992], [4.389, 7.806, 3.265], [5.115, 2.314, 0.379], [2.111, 10.31, 3.31], [2.857, 5.068, 4.694], [0.26, 1.816, 1.638], [7.088, 5.578, 7.557], [8.962, 5.639, 5.158], [3.096, 2.421, 3.31], [10.438, 0.421, 8.433], [6.838, 8.683, 1.86], [4.854, 6.249, 6.122], [8.12, 2.528, 8.812], [5.682, 0.566, 2.9], [9.848, 9.633, 2.335], [0.409, 4.38, 2.826], [10.114, 3.691, 7.027], [2.365, 8.018, 5.552], [5.087, 8.5, 7.632], [6.579, 5.724, 3.653], [0.196, 1.677, 4.692], [2.372, 3.85, 0.393], [1.796, 10.713, 0.179], [2.622, 2.331, 6.644], [4.667, 4.862, 2.186], [5.372, 1.262, 8.256], [5.109, 9.978, 10.484], [9.056, 6.435, 2.129], [9.78, 7.088, 7.554], [4.874, 4.344, 8.997]]}}, "structure_relaxed_by_dft": {"cubic_cell_side_angstrom": 10.659, "positions_angstrom": {"In": [[7.791, 9.8, 8.073], [7.425, 8.51, 4.844], [2.297, 9.608, 8.081], [7.915, 0.942, 0.59], [2.113, 5.842, 8.063], [4.754, 10.501, 5.28], [10.584, 8.017, 10.279], [1.631, 6.933, 2.108], [8.015, 3.138, 3.456], [3.84, 7.106, 10.446], [10.377, 9.335, 5.495], [5.622, 3.05, 5.741]], "O": [[1.345, 5.747, 3.765], [5.816, 9.992, 8.615], [9.392, 2.56, 5.38], [6.954, 2.08, 7.228], [4.68, 5.99, 4.12], [4.349, 1.445, 6.528], [9.282, 4.889, 3.366], [5.772, 8.08, 0.24], [1.147, 0.05, 4.87], [5.669, 9.189, 3.523], [0.575, 9.785, 9.435], [1.486, 1.042, 7.658], [3.532, 3.303, 4.939], [1.445, 3.825, 7.364], [3.636, 9.199, 6.376], [6.537, 4.334, 2.159], [6.342, 7.312, 6.586], [0.791, 10.551, 1.832], [8.631, 0.677, 9.299], [8.675, 8.069, 8.913], [8.639, 5.868, 0.277], [3.196, 5.113, 9.745], [0.823, 4.927, 0.998], [6.344, 5.532, 9.416], [1.971, 7.931, 0.333], [3.496, 7.635, 8.492], [4.354, 2.494, 9.275], [7.025, 2.715, 10.42], [10.31, 7.746, 1.732], [0.283, 6.348, 8.954], [8.919, 5.255, 7.047], [3.783, 0.577, 3.504], [2.518, 8.341, 3.59], [1.424, 2.089, 0.082], [9.023, 2.012, 2.009], [8.247, 9.622, 1.098], [5.298, 4.621, 7.082], [6.569, 1.688, 4.206], [3.334, 10.306, 9.802], [3.798, 3.2, 1.628], [9.172, 7.521, 5.627], [1.117, 2.579, 3.223], [5.798, 0.578, 0.994], [2.877, 6.212, 6.194], [0.953, 8.315, 6.87], [7.492, 7.239, 3.088], [7.125, 4.409, 4.964], [6.719, 10.078, 6.043], [9.856, 3.299, 8.957], [9.302, 10.541, 6.827], [3.83, 6.474, 1.752], [8.943, 9.865, 4.05]], "Zn": [[7.208, 4.532, 0.322], [7.326, 7.143, 10.001], [7.985, 1.059, 5.769], [10.187, 4.869, 10.134], [1.166, 2.573, 8.921], [4.355, 7.741, 3.219], [5.054, 2.303, 0.369], [2.098, 10.217, 3.249], [2.796, 5.013, 4.665], [0.246, 1.815, 1.605], [7.049, 5.521, 7.499], [8.926, 5.589, 5.131], [3.07, 2.372, 3.275], [10.363, 0.483, 8.358], [6.8, 8.625, 1.847], [4.818, 6.205, 6.07], [8.052, 2.548, 8.728], [5.662, 0.564, 2.868], [9.765, 9.585, 2.33], [0.412, 4.332, 2.849], [10.062, 3.657, 6.979], [2.328, 7.935, 5.484], [5.059, 8.439, 7.586], [6.55, 5.681, 3.647], [0.199, 1.634, 4.674], [2.363, 3.84, 0.399], [1.793, 10.627, 0.174], [2.611, 2.34, 6.573], [4.628, 4.812, 2.229], [5.314, 1.23, 8.213], [5.059, 9.885, 10.427], [9.006, 6.38, 2.123], [9.761, 7.052, 7.496], [4.829, 4.301, 8.935]]}}, "run_times": ["melt and quench on the learned potential PET-MAD-S 1.6 (with VASP's single points, to correct its pressure), 6 runs (98 to 100 atoms): 1,847 to 4,757 s each on 16 vCPUs (AMD EPYC, Intel Xeon).", "r²SCAN+rVV10 relaxation in VASP, 6 runs (98 to 100 atoms): 823 to 2,059 s each on 16 vCPUs (AMD EPYC, Intel Xeon).", "r²SCAN response to a field in VASP, 4 runs (98 to 100 atoms): 3,606 to 4,279 s each on 16 vCPUs (AMD EPYC).", "r²SCAN response to a field in VASP (again, by damped steps, as the Born charges had missed their sum rule) (100 atoms): 6,540 s on 16 vCPUs (AMD EPYC).", "r²SCAN+rVV10 force constants in VASP, 4 runs (98 to 100 atoms): 1,376 to 2,831 s each on 16 vCPUs (AMD EPYC, Intel Xeon).", "r²SCAN+rVV10 elastic constants in VASP, 6 runs (98 to 100 atoms): 2,574 to 5,379 s each on 16 vCPUs (AMD EPYC, Intel Xeon).", "HSE06 levels in VASP, 4 runs (98 to 100 atoms): 361 to 576 s each on 16 vCPUs (AMD EPYC, Intel Xeon).", "r²SCAN optical spectrum in VASP, 4 runs (98 to 100 atoms): 2,054 to 3,058 s each on 16 vCPUs (AMD EPYC, Intel Xeon)."]}